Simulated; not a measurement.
{"formula": "La2Co3RhAs4", "space_group": "P-4m2", "property": "electric field gradients and quadrupole couplings", "method": {"name": "r²SCAN", "program": "dft", "known_error": "In our tests on 74 crystals, none a known magnet or with a U, 83 quadrupole couplings lay typically 10% from the measured ones, but small ones can be far off, and in four salts with nearly degenerate d orbitals Fe's Mössbauer splittings were mostly 1.6 to 3 times too large."}, "notes": ["The gradients are for atoms at rest. Vzz is the tensor's principal value of largest size. A coupling is the size of eQVzz/h, for the isotope's tabulated quadrupole moment Q (Stone, IAEA, INDC(NDS)-0833, 2021). A site's number counts its element's sites in the structure's order.", "At La, Co1, Co2 and Rh, a coarser mesh of k-points may change the gradient by up to a quarter, or by 0.04 × 10²¹ V/m² where it is small.", "The gradients are those of the magnetic state, whose order, uneven filling of the orbitals or slight distortion can give a site a gradient or an asymmetry that the structure's symmetry forbids. Where it makes a site's atoms differ, the largest is given. An NQR line leaves out the hyperfine field of that order, which would split it.", "The remaining notes are on the crystal's structure and ground state.", "r²SCAN puts the magnetic metals Cr, Fe and Co too low in energy beside many of their compounds, so one that has been made can seem unstable, most of all where that element is among its competing phases.", "r²SCAN can give a metal moments that are too large, or that the real one lacks, and can choose the wrong order."], "caution": "Some of these results are doubtful; see the notes after them.", "structure": {"cell": {"a": 4.245, "c": 9.517}, "sites": [["La", "2g", 0, 0.5, 0.2565], ["Co", "1a", 0, 0, 0], ["Co", "2g", 0, 0.5, 0.6082], ["Rh", "1b", 0.5, 0.5, 0], ["As", "1c", 0.5, 0.5, 0.5], ["As", "1d", 0, 0, 0.5], ["As", "2g", 0, 0.5, 0.861]], "relaxed_in": "r²SCAN", "starting_structure": "a calculated one from the Alexandria database"}, "values": {"sites": {"La": {"Vzz_1e21_V_per_m2": -1.4, "asymmetry": 0.95, "isotope": "139La", "quadrupole_coupling_size_MHz": 6.99, "highest_NQR_line_MHz": 1.35}, "Co1": {"Vzz_1e21_V_per_m2": -1.45, "asymmetry": 0.0, "isotope": "59Co", "quadrupole_coupling_size_MHz": 14.7, "highest_NQR_line_MHz": 3.15}, "Co2": {"Vzz_1e21_V_per_m2": -4.19, "asymmetry": 0.01, "isotope": "59Co", "quadrupole_coupling_size_MHz": 42.5, "highest_NQR_line_MHz": 9.11}, "Rh": {"Vzz_1e21_V_per_m2": -2.05, "asymmetry": 0.0}, "As1": {"Vzz_1e21_V_per_m2": -9.02, "asymmetry": 0.0, "Vzz_axis": "along c", "isotope": "75As", "quadrupole_coupling_size_MHz": 67.8, "highest_NQR_line_MHz": 33.9}, "As2": {"Vzz_1e21_V_per_m2": -9.53, "asymmetry": 0.0, "Vzz_axis": "along c", "isotope": "75As", "quadrupole_coupling_size_MHz": 71.6, "highest_NQR_line_MHz": 35.8}, "As3": {"Vzz_1e21_V_per_m2": 1.4, "asymmetry": 0.59, "Vzz_axis": "at right angles to c", "isotope": "75As", "quadrupole_coupling_size_MHz": 10.6, "highest_NQR_line_MHz": 5.58}}}, "ground_state": {"method": "r²SCAN", "program": "dft", "energy_above_hull_meV_per_atom": 72, "magnetic_order": "antiferromagnetic"}, "notes_on_the_results": {"notes": ["By Löwdin's projections, As1's p orbital along the axis of Vzz holds 1.31 electrons, and the two across it 1.16 each on average; As2's p orbital along the axis of Vzz holds 1.32 electrons, and the two across it 1.15 each on average; As3's p orbital along the axis of Vzz holds 1.26 electrons, and the two across it 1.24 each on average. These counts move charge from anions to cations, so they compare only between sites with like neighbours, and to about 0.03 electron. In our tests an imbalance of under 0.2 electron followed the gradient poorly.", "Where the asymmetry is near 1, Vzz's sign and axis say little."]}, "run_times": {"this_property": ["r²SCAN single point with electric field gradients, 2 runs (20 atoms, spin-polarised): 1.7 min (256 k-points) and 3.0 min (576 k-points) on 16 vCPUs (AMD EPYC).", "r²SCAN single point (20 atoms, 256 k-points, spin-polarised): 2.3 min on 16 vCPUs (AMD EPYC).", "Together these used 1.9 vCPU-hours."]}}